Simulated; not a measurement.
{"formula": "TmMnGe", "space_group": "Pnma", "property": "magnetic ground state among collinear orders", "method": {"name": "r²SCAN", "program": "our DFT code", "known_error": "On metals of V to Ni other than oxides and halides in our tests, it told rightly whether a magnet has a net moment or is an antiferromagnet in 82 of 96, made strong magnets' net moments 14% too large on average, and gave moments to 13 of 22 that have no magnetic order. Its competing phases and elements may have used any of our builds. Put on one zero, their energies agreed within 0.13 meV per atom in nine of ten, but about one magnetic run in fifty ended in another state."}, "notes": ["The moments are spins alone, and a site's is that within a sphere whose radius is about 0.4 of its atom's shortest bond.", "Tm is calculated as trivalent, with its 4f electrons held in the core, so their moment and levels are left out. Its PAW file is pslibrary's, regenerated with an added f projector that was set by agreement with VASP.", "Plain r²SCAN's moments in the antiferromagnetic metals that we tested were about right where the measured ones are large, but 1 to 2 μB too high where those are about 2 μB or less. Plain r²SCAN also gives moments, small or large, to many metals that have no magnetic order.", "r²SCAN's large moments on Mn made several metals' volumes over 5% too large in our tests."], "caution": "Some of these results are doubtful; see the notes after them.", "values": {"magnetic_order_without_4f_moments": "antiferromagnetic", "kind_of_order_is_decided_in_this_method": true, "net_moment_without_4f_moments_μB_per_formula_unit": 0.0, "site_moments_without_4f_moments_μB": {"Tm": [0.05, -0.05, 0.03, -0.03], "Mn": [3.8, -3.8, 3.72, -3.72], "Ge": [0.03, -0.03]}, "list_of_orders": [{"order": "the ground state's order (spins opposed in half of the Mn–Mn pairs at 2.89 Å, half at 4.75 Å and all at 4.86 Å)", "energy_meV_per_magnetic_atom": -52}, {"order": "spins opposed in all of the Mn–Mn pairs at 2.89 Å, half at 4.75 Å and half at 4.86 Å", "energy_meV_per_magnetic_atom": -48}, {"order": "spins opposed in all of the Mn–Mn pairs at 2.89 Å, none at 4.75 Å and all at 4.86 Å", "energy_meV_per_magnetic_atom": -43}, {"order": "spins opposed in none of the Mn–Mn pairs at 2.89 Å, half at 4.75 Å and half at 4.86 Å", "energy_meV_per_magnetic_atom": -42}, {"order": "parallel spins", "energy_meV_per_magnetic_atom": 0}]}, "structure": {"cell": {"a": 6.948, "b": 4.082, "c": 8.1}, "sites": [["Tm", "4c", 0.0306, 0.25, 0.1799], ["Mn", "4c", 0.1371, 0.25, 0.5592], ["Ge", "4c", 0.265, 0.25, 0.8763]], "relaxed_in": "r²SCAN", "starting_structure": "a measured one from the Crystallography Open Database"}, "ground_state": {"method": "r²SCAN", "program": "our DFT code", "energy_above_hull_meV_per_atom": 0}, "notes_on_the_results": {"notes": ["By their coarse meshes of k-points, the list's energies can be several meV off.", "Spins are opposed in half of the Mn–Mn pairs at 2.95 Å and in none at 4.08 Å.", "This is the lowest state found from 13 collinear starts. The list's distances and energies, per Mn, are from rougher runs with fewer k-points, on the structure relaxed from parallel spins. With the two compared states relaxed and with the full k-points, this state lies 78 meV per Mn below parallel spins. The list leaves out further states, from −41 up.", "In its magnetic order, a distortion strains the crystal by up to 1.1% and shifts atoms by up to 0.03 Å, which is averaged out in the structure that is given."]}}